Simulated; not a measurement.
{"formula": "NiHfF6", "space_group": "R-3", "property": "lattice thermal conductivity", "of": {"temperature_K": 600}, "method": {"name": "the phonons' Boltzmann equation with three-phonon, four-phonon and isotope scattering but none by spins, and wave-like tunnelling between branches, on forces from r²SCAN+U", "program": "The DFT code, phono3py 4.13 and FourPhonon 1.3, with our own scripts for the force constants", "known_error": "In our test of r²SCAN near 300 K on 7 crystals with such strongly damped phonons, it was typically a factor of 1.4 from the measured value, and mostly too low. None of those was a metal or a magnet, or held hydrogen."}, "notes": ["The crystal is taken as perfectly ordered, and any mixing of its elements on one kind of site, as in a solid solution, would usually lower the conductivity, and greatly if their masses differ widely.", "The conductivity is a mean over directions, for the perfect lattice as it is at 0 K, whether or not that survives to this temperature.", "The force constants were fitted to the forces in 84 randomly displaced supercells, with Born charges found by perturbation theory with PBEsol+U, on the crystal as relaxed in that, with a U of 6.2 eV on Ni.", "The strongest bonds set the cubic forces' share, which says little of a loosely held atom.", "The carriers' medians are weighted by the heat that each mode carries, and that of the free path needn't be the product of the other two. These medians follow whichever modes still carry the heat, so more scattering can raise them.", "Branches are counted from the lowest at each wavevector.", "The phonons' mesh has 1,089 wavevectors, and a listed mode's share of the heat is that of all its equivalent wavevectors together. The modes nearest Γ also stand for the longer waves that the mesh misses, so their shares, and those of the lowest frequencies, depend on the mesh. The four-phonon rates are sampled at random, so the lifetime and share of a mode that is scattered mostly that way can be far off.", "Tunnelling between branches is in the conductivity, and is left out of the shares of the heat and of the medians.", "The heat capacity and the diffusivity too are the vibrations' alone.", "Wavevectors q are in the reciprocal axes of the conventional cell.", "The values leave out spin–orbit coupling.", "The remaining notes are on the crystal's structure and ground state.", "In our tests on five chlorides and bromides, the gap in r²SCAN with a U was up to 1.5 eV too narrow. We have tested no fluoride, whose gap may be several eV too narrow.", "r²SCAN+U can choose the wrong magnetic order, or give one to a crystal that really has none."], "caution": "Some of these results are doubtful; see the notes after them.", "structure": {"cell": {"a": 5.307, "c": 13.925}, "sites": [["Ni", "3a", 0, 0, 0], ["Hf", "3b", 0, 0, 0.5], ["F", "18f", -0.0011, 0.3951, 0.2498]], "relaxed_in": "r²SCAN+U (U = 2.4 eV on Ni)", "starting_structure": "a calculated one, made by putting other elements into a structure from the Materials Project or the Crystallography Open Database and relaxing it with the learned potential PET-OMat"}, "values": {"conductivity_W_per_m_K": 2.3, "conductivity_by_axis_W_per_m_K": {"a": 2.0, "b": 2.0, "c": 2.7}, "isotopically_pure_conductivity_W_per_m_K": 2.3, "conductivity_in_100_nm_grains_W_per_m_K": 2.1, "conductivity_by_axis_within_one_100_nm_grain_W_per_m_K": {"a": 1.9, "b": 1.9, "c": 2.4}, "frequency_below_which_heat_is_carried_in_100_nm_grains_cm-1": {"50%": 62, "90%": 199}, "percent_of_heat_by_the_lowest_three_branches_in_100_nm_grains": 80, "lattice_thermal_diffusivity_mm2_per_s": 0.81, "isochoric_heat_capacity_MJ_per_m3_K": 2.79, "heat_carriers": {"median_free_path_nm": 5.8, "median_speed_km_per_s": 2.4, "median_lifetime_ps": 2.4, "percent_of_heat_capacity_that_carries_half_the_heat": 2.8}, "frequency_below_which_heat_is_carried_cm-1": {"50%": 60, "90%": 189}, "percent_of_heat_by_frequency_cm-1": {"0 to 25": 14, "25 to 50": 24, "50 to 75": 29, "75 to 100": 15, "100 to 125": 2, "125 to 150": 3, "150 to 175": 3, "175 to 200": 2, "200 to 225": 2, "225 to 250": 2, "over 250": 4}, "percent_of_heat_by_branch": {"1": 33, "2": 29, "3": 20, "4": 1, "5": 1, "6": 2, "7 to 24": 15}, "modes_that_carry_the_most_heat": [{"branch": 2, "at": "q = (1/11, 0, 0)", "equivalent_wavevectors": 6, "frequency_cm-1": 17, "speed_km_per_s": 2.9, "lifetime_ps": 18, "percent_of_heat": 2.8}, {"branch": 1, "at": "q = (1/11, 0, 0)", "equivalent_wavevectors": 6, "frequency_cm-1": 13, "speed_km_per_s": 2.6, "lifetime_ps": 20, "percent_of_heat": 2.5}, {"branch": 2, "at": "q = (0, 1/11, 1/3)", "equivalent_wavevectors": 6, "frequency_cm-1": 23, "speed_km_per_s": 2.8, "lifetime_ps": 14, "percent_of_heat": 2.2}, {"branch": 3, "at": "q = (1/11, 0, 0)", "equivalent_wavevectors": 6, "frequency_cm-1": 22, "speed_km_per_s": 3.9, "lifetime_ps": 7.1, "percent_of_heat": 2.0}, {"branch": 3, "at": "q = (0, 0, 1/3)", "equivalent_wavevectors": 2, "frequency_cm-1": 30, "speed_km_per_s": 3.7, "lifetime_ps": 13, "percent_of_heat": 1.5}, {"branch": 1, "at": "q = (0, 1/11, 1/3)", "equivalent_wavevectors": 6, "frequency_cm-1": 20, "speed_km_per_s": 2.1, "lifetime_ps": 15, "percent_of_heat": 1.3}, {"branch": 1, "at": "q = (1/11, 0, 1/3)", "equivalent_wavevectors": 6, "frequency_cm-1": 18, "speed_km_per_s": 1.8, "lifetime_ps": 19, "percent_of_heat": 1.1}, {"branch": 3, "at": "q = (1/11, 0, 1/3)", "equivalent_wavevectors": 6, "frequency_cm-1": 37, "speed_km_per_s": 3.5, "lifetime_ps": 4.3, "percent_of_heat": 1.0}], "heat_capacity_weighted_anharmonic_linewidth_percent_of_frequency": 7.8, "cubic_forces_at_classical_thermal_displacements_percent_of_harmonic": 28, "four_phonon_percent_of_heat_carrying_phonons_scattering": 25, "tunnelling_percent_of_conductivity": 22}, "ground_state": {"method": "r²SCAN+U", "program": "dft", "energy_above_hull_meV_per_atom": 13, "magnetic_order": "antiferromagnetic"}, "notes_on_the_results": {"notes": ["The forces are those of the antiferromagnetic state that was calculated, at 0 K. Its spins then have less symmetry than the crystal, so the fit averages the force constants over their domains, and misses the harmonic forces by 0.3%. Heat that the spins carry is left out, and so is their scattering of phonons. That scattering would lower the lattice's part, above all where the spins are disordered. In our test at 300 K, MnF₂, MnO and MnTe, and NiO and Fe₂O₃ with a U, came out at 0.7 to 1.4 times their measured conductivities, but Cr₂O₃ at 3.4 times.", "The conductivity would be 28% higher without four-phonon scattering, and 1% lower in the relaxation-time approximation.", "Our own correction for the longest sound waves, which phono3py's mesh samples poorly, gives 6% of the conductivity.", "The grains' walls are taken to scatter every phonon. The conductivity in grains includes 0.49 W/(m K) of tunnelling, which was calculated again with the walls' scattering added to the modes' widths. The values by axis within one grain include tunnelling.", "Tunnelling isn't calculated again for the mean values without four-phonon scattering and with one isotope of each element, but is held at 0.49 W/(m K).", "By the fitted force constants, the lowest optical mode at Γ is 100 cm⁻¹, with 100% of its kinetic energy on F; and the lowest mode of the waves that double the cell, at q = (0, 1/2, 1), is 53 cm⁻¹, with 56% of its kinetic energy on Hf, 26% on F and 18% on Ni. A mode can be low because its atoms are heavy, so these shares needn't show which atom is held most loosely.", "At 600 K its phonons are strongly damped. Heat then also shifts their frequencies, which is left out, and can change the value by a third or more.", "A separate calculation of its harmonic spectrum, by frozen waves, found no imaginary mode at its own wavevectors."]}, "run_times": {"this_property": ["Drawing of randomly displaced supercells: 3 s on 4 vCPUs (AMD EPYC).", "r²SCAN+U single point, 88 runs (spin-polarised): from 12 s (64 atoms, 6 k-points) to 52 s (80 atoms, 2×2×2 k-mesh) on 16 vCPUs (AMD EPYC), summing to 39 min.", "PBEsol+U single point (16 atoms, 48 k-points, spin-polarised): 17 s on 4 vCPUs (AMD EPYC).", "PBEsol+U single point (16 atoms, 168 k-points, spin-polarised): 13 s on 16 vCPUs (AMD EPYC).", "PBEsol+U relaxation (16 atoms, 48 k-points, spin-polarised, 8 steps): 22 s on 16 vCPUs (Intel Xeon).", "PBEsol+U single point with band energies, 2 runs (16 atoms, 168 k-points, spin-polarised): 21 s (bands at 74 k-points) and 32 s (bands at 156 k-points) on 16 vCPUs (AMD EPYC).", "PBEsol+U DFPT permittivity and Born charges with their ground state (16 atoms, 32 k-points, further k-points of its own for the field's response, spin-polarised): 44 s on 16 vCPUs (AMD EPYC).", "phono3py and FourPhonon, phonon Boltzmann transport with three-phonon scattering and randomly sampled four-phonon processes, after a fit of force constants to given forces (8 atoms, 1,089 three-phonon q-points): 3.3 min on 16 vCPUs (AMD EPYC).", "Together these used 12 vCPU-hours."]}}